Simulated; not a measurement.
{"formula": "TlCu2AsCl6", "space_group": "R-3", "property": "effective masses", "method": {"name": "r²SCAN+rVV10 without spin–orbit coupling or phonons, as the bare bands' conductivity masses, averaged over each edge's carriers at 300 K", "program": "The DFT code and BoltzTraP2 26.3.1", "known_error": "We have no test on bands as narrow as its holes', whose masses depend strongly on the functional, and whose real carriers often hop as small polarons, while in our tests the electrons' masses of 12 semiconductors were 8% off HSE06's."}, "notes": ["A carrier's mass is the harmonic mean over directions.", "The distance to the next band is the least at one k-point, among the states within 0.1 eV of the edge.", "Spin–orbit coupling on its heavy atoms can change the masses markedly.", "Coordinates of k are in the reciprocal axes of the conventional cell.", "The remaining notes are on the crystal's structure and ground state.", "r²SCAN binds monovalent Cu in halides too weakly against divalent Cu and the metal, by 0.3 to 0.5 eV for each Cu atom in our tests against measurement. So it makes the real CuCl, CuBr and CuI unstable, and halides with less Cu too stable.", "r²SCAN+rVV10 puts Cu's and Ag's filled d levels too high, so such a compound's gap is typically 1 to 2 eV too narrow, and can close.", "With spin–orbit coupling a gap in r²SCAN+rVV10 is usually too narrow, so it needn't be nearer the real one than the gap without."], "values": {"electron_mass_mₑ": 0.67, "electron_masses_by_direction_mₑ": {"in the ab plane": 0.57, "along c": 1.0}, "electron_density_of_states_mass_mₑ": 0.73, "effective_density_of_conduction_states_at_300_K_per_cm3": 1.6e+19, "conduction_bottom_at": "Γ", "distance_to_the_next_conduction_band_eV": 0.3, "hole_mass_mₑ": 6.9, "hole_masses_by_direction_mₑ": {"in the ab plane": 5.2, "along c": 20}, "hole_density_of_states_mass_mₑ": 16, "effective_density_of_valence_states_at_300_K_per_cm3": 1.6e+21, "valence_top_at": "near k = (0.37, 0.33, 0.13)", "distance_to_the_next_valence_band_eV": 0.0}, "structure": {"cell": {"a": 6.785, "c": 19.319}, "sites": [["Tl", "3a", 0, 0, 0], ["Cu", "6c", 0, 0, 0.234], ["As", "3b", 0, 0, 0.5], ["Cl", "18f", 0.0131, 0.383, 0.0918]], "relaxed_in": "r²SCAN+rVV10", "starting_structure": "a calculated one from the Alexandria database"}, "ground_state": {"method": "r²SCAN+rVV10", "program": "dft", "energy_above_hull_meV_per_atom": 94, "magnetic_order": "none"}, "run_times": {"this_property": ["r²SCAN+rVV10 single point with band energies, 2 runs (10 atoms, 50 k-points): 11 s (bands at 1 k-point) and 14 s (bands at 40 k-points) on 4 vCPUs (Intel Xeon).", "r²SCAN+rVV10 single point with band energies, 4 runs (10 atoms, 50 k-points): from 11 s (bands at 286 k-points) to 14 s (bands at 320 k-points) on 16 vCPUs (Intel Xeon), summing to 48 s.", "BoltzTraP2, band interpolation and Boltzmann transport (10 atoms, 7 bands, 550 irreducible k-points): 6 s on 4 vCPUs (AMD EPYC).", "Together these used 15 vCPU-minutes."]}}